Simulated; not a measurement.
{"formula": "YZn2Ga", "space_group": "P6_3/mmc", "property": "orbital make-up of the electronic states", "method": {"name": "r²SCAN, with Löwdin's projections of the states", "program": "our DFT code", "known_error": "In our tests on 61 crystals, our DFT code and VASP agreed within 0.05 eV on a centre and 1 point on a share nine times in ten, but another choice of orbitals often changes a share by 10 to 60% of itself, and typically moves a centre by 0.1 eV, or by 0.3 for an early metal's d and 0.7 for a metal's p."}, "notes": ["Our DFT code projects the states on free atoms' orbitals, made orthogonal by Löwdin's method, and our own script averages over energy, so counts and shares are approximate.", "A shell's centre is the mean energy of the middle 80% of its filled states, over all its element's atoms, and its marks are the means around their 10% and 90% points. Its count includes its share of the bonds, so a formally empty shell has one too.", "In our tests against measurement (in arXiv:1505.05245 and arXiv:2007.11150), r²SCAN put the d states of Zn and Cd 1.6 to 3.2 eV too high.", "Energies are from the Fermi level, and states are counted down to −17 eV. A shell may have gaps between its marks, so its centre is a mean and needn't be a level. Weight in a distant band can pull a mark far out, and the centre too.", "Densities of states are of both spins, and are converged to about 5%, except beside narrow peaks and in dips. Those at the Fermi level are averaged over about 0.1 eV, so beside a steep edge they take in its tail.", "The rest of the states lies in shells that aren't named, such as most elements' outer s, or in no orbital, as between the atoms. Most metals' empty p shells aren't projected on, so their neighbours' counts and shares take in part of that weight.", "The d shell of Y is wide enough to take in part of the neighbours' states, so its weight in the filled states and at the Fermi level can be too high."], "values": {"filled_shells": {"Y 4d": {"electrons_per_atom": 2.6, "centre_eV": -2.67, "lower_mark_eV": -7.1, "upper_mark_eV": -0.8}, "Zn 3d": {"electrons_per_atom": 9.9, "centre_eV": -8.09, "lower_mark_eV": -8.4, "upper_mark_eV": -7.8}, "Ga 4s": {"electrons_per_atom": 1.3, "centre_eV": -7.29, "lower_mark_eV": -9.6, "upper_mark_eV": -3.2}, "Ga 4p": {"electrons_per_atom": 3.3, "centre_eV": -3.17, "lower_mark_eV": -7.2, "upper_mark_eV": -1.1}}, "states_at_the_fermi_level_per_eV_per_atom": 0.15, "mean_states_per_eV_per_atom_in_ranges_from_the_fermi_level": {"−1.5 to 0 eV": 0.31, "−0.3 to 0 eV": 0.12, "0 to 0.3 eV": 0.21, "0 to 1.5 eV": 0.49}, "shares_at_the_fermi_level_percent": {"Y 4d": 44, "Ga 4p": 12, "Ga 4s": 9, "Zn 3d": 2, "the rest": 33}, "states_at_the_fermi_level_per_eV_per_atom_of_its_element": {"Y 4d": 0.26, "Zn 3d": 0.005, "Ga 4s": 0.053, "Ga 4p": 0.072}}, "structure": {"cell": {"a": 4.295, "c": 9.262}, "sites": [["Y", "2c", "1/3", "2/3", 0.25], ["Zn", "4f", "1/3", "2/3", 0.5868], ["Ga", "2a", 0, 0, 0]], "relaxed_in": "r²SCAN", "starting_structure": "a calculated one from the Alexandria database"}, "ground_state": {"method": "r²SCAN", "program": "our DFT code", "energy_above_hull_meV_per_atom": 108, "magnetic_order": "none"}, "notes_on_the_results": {"notes": ["Within 1.5 eV of the Fermi level the density of states, per eV and atom and averaged over about 0.1 eV, is highest (0.76) at +1.45 eV. Within 1.5 eV of the Fermi level it is lowest (0.12) at −0.15 eV."]}, "run_times": {"this_property": ["Our DFT code, r²SCAN single point with density of states (8 atoms, 400 k-points, 2,268-point k-mesh for the density of states): 67 s on 4 vCPUs (Intel Xeon)."]}}